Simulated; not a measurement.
{"material": "amorphous Ge₂₈As₂₇Te₂₆S₁₉", "nominal_atomic_percent": {"As": 27.0, "Ge": 28.0, "S": 19.0, "Te": 26.0}, "how_its_cells_were_made": "A learned potential (a NEP) cooled 6 melts of about 100 atoms (starting temperature 1200 K) at 0.7 K/ps, under 0.3 GPa, and another, PET-MAD, annealed them. VASP, in r²SCAN+rVV10 without spin, then relaxed each glass's atoms and volume at 0 K. The melts were cooled under a load, which was chosen to bring six trial glasses near their measured densities. So fast a quench leaves more disorder than a real glass has, and the composition may really crystallise or unmix.", "cells": 6, "density": {"method": "The volume that VASP's r²SCAN+rVV10 gave after the learned potential's quench.", "known_error": "It was about 4% under the measured density in 32 chalcogenide glasses and films.", "g_per_cm3": 4.62}, "thermal_conductivity": {"method": "Calculated by the harmonic theory of Allen and Feldman, in r²SCAN+rVV10 without spin, by our plane-wave PAW DFT code. That relaxed each cell's atoms again at its volume, to 0.003 eV/Å, and found its force constants by perturbation theory, at 300 eV and Γ. They were interpolated to 4×4×4 wavevectors, with the long-ranged forces of the Born charges. Those forces are left out in cell 1, where the filled and empty levels at that k-point, which may be a defect's, lie within 0.5 eV, and the levels there are smeared by 0.05 eV. A mode's diffusivity sums its couplings to the others by the heat flux, and we gave that sum's delta function a Gaussian's standard deviation of 0.43 to 0.47 meV, which is four spacings of the lower half of the modes. The modes have Bose–Einstein statistics, and the structure is frozen at every temperature. Anharmonicity, the long free paths of sound waves, any electrons' heat and a film's interfaces are left out.", "known_error": "It usually reads low, and it failed its check on changes. For about 35 chalcogenide glasses and films at room temperature, it gave a median of about 0.75 of the measured value, and 0.6 to 1.15 for eight in ten. Most bulk selenides read about 0.7, as did Ge₂Sb₂Te₅, the best-measured film, while one laboratory's films and two Te-rich glasses mostly read high. It followed the changes among bulk Ge–Ga–Se glasses, but among like tellurides it did worse than assuming none. Other temperatures are unchecked, and many such glasses soften or crystallise below 600 K.", "numerical_tests": "In tests on about ten chalcogenide cells, another k-point moved the value at 300 K by up to 4%, and the recommended 500 eV by about 1% at most. Leaving out the Born charges' forces lowered it by 2 to 6%. VASP's force constants, with our own sum, gave 7% more in one cell. Twice the atoms moved GeSe₂'s by −1 ± 3%.", "at_300_k_w_per_m_k": 0.151, "its_standard_error_over_the_cells": 0.002, "by_cell_at_300_k_w_per_m_k": {"1": 0.143, "2": 0.148, "3": 0.158, "4": 0.15, "5": 0.149, "6": 0.155}, "thermal_diffusivity_at_300_k_mm2_per_s": 0.111, "by_temperature_w_per_m_k": {"100 K": 0.136, "150 K": 0.144, "200 K": 0.148, "250 K": 0.15, "300 K": 0.151, "400 K": 0.152, "500 K": 0.152, "600 K": 0.152}}, "minimum_thermal_conductivity": {"method": "Cahill and Pohl's formula, for comparison, with the speeds of sound from Voigt's averages of VASP's r²SCAN+rVV10 elastic constants. For those a learned potential proposed how the ions follow a strain.", "known_error": "It reads high. For about 35 chalcogenides, the value at 300 K was a median 1.3 times the measured one, and 1.1 to 2.1 for eight in ten. Such cells' Young's moduli average about 14% under the measured ones, so the speeds are probably a little low.", "longitudinal_and_transverse_speeds_km_per_s": [2.68, 1.5], "at_300_k_w_per_m_k": 0.33, "at_high_temperature_w_per_m_k": 0.34}, "thermodynamics": {"method": "Our harmonic sums over the same r²SCAN+rVV10 modes of our DFT code, at constant volume.", "known_error": "They weren't checked against measurements. They leave out anharmonicity, expansion, the glass transition and the configurational entropy.", "heat_capacity_j_per_g_k": {"100 K": 0.208, "150 K": 0.252, "200 K": 0.274, "250 K": 0.286, "300 K": 0.294, "400 K": 0.301, "500 K": 0.305, "600 K": 0.307}, "vibrational_entropy_at_300_k_j_per_k_and_mole_of_atoms": 39.0, "zero_point_energy_mev_per_atom": 29.1}, "vibrations": {"method": "Our sums over the same harmonic r²SCAN+rVV10 modes and Allen–Feldman diffusivities of our DFT code, with the cells pooled. A participation ratio is 1 where all atoms share a mode's energy equally.", "known_error": "They weren't checked against measurements. In four cells of various glasses, VASP's wavenumbers agreed within about 5 cm⁻¹ (root mean square). So small a cell describes the lowest band poorly, and overstates a localised mode's participation ratio.", "columns": ["per cent of the modes", "their mean diffusivity in mm²/s", "per cent of the conductivity at 300 K", "their mean participation ratio at Γ", "per cent of the infrared intensity at Γ, by the Born charges of cells 2, 3, 4, 5 and 6"], "by_wavenumber_per_cm": {"0 to 50": [13.4, 0.325, 41.5, 0.34, 2.0], "50 to 100": [24.7, 0.171, 40.0, 0.42, 6.3], "100 to 150": [15.7, 0.068, 10.0, 0.28, 9.8], "150 to 200": [13.7, 0.03, 3.7, 0.17, 12.0], "200 to 250": [15.4, 0.024, 3.3, 0.12, 11.4], "250 to 300": [5.5, 0.011, 0.5, 0.07, 7.5], "300 to 350": [5.9, 0.011, 0.5, 0.04, 26.4], "350 to 400": [5.4, 0.012, 0.5, 0.05, 22.7], "400 to 450": [0.4, 0.002, 0.0, 0.03, 1.8]}}, "dielectric_response": {"method": "Perturbation theory in r²SCAN+rVV10 by our DFT code, on one shifted k-point, with the ions' part from the harmonic modes at Γ. One soft mode can dominate that part in a cell, so these are medians over cells 2, 3, 4, 5 and 6.", "known_error": "These weren't checked against measurements, and defect levels in a quenched cell's gap can inflate them. In 99 chalcogenide cells the electronic constant was a median 6% above that of a method in VASP, and the static one 9%. In cells 2, 3, 4, 5 and 6, the program warned that the k-points may be too few for this response.", "electronic_dielectric_constant": 12.1, "static_dielectric_constant": 17.6, "mean_born_charges_e": {"As": 0.23, "Ge": 2.12, "S": -2.05, "Te": -0.96}}, "run_times": ["r²SCAN+rVV10 relaxation, perturbation theory and Allen–Feldman sums in our DFT code (96 atoms): 821 s on 16 vCPUs (AMD EPYC).", "r²SCAN+rVV10 relaxation, perturbation theory with a field and Allen–Feldman sums in our DFT code, 5 runs (96 to 104 atoms): 702 to 1,083 s each on 16 vCPUs (AMD EPYC)."]}